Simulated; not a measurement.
{"material": "amorphous SiO₂/largely crystalline HfO₂ with an oxide layer of 50% Mg and 50% Po, at 10.9×10¹⁴ cations/cm²", "family": "thinner and thicker dipole layers between amorphous silica and largely crystalline hafnia", "design": {"dopant": "Mg", "codopant": "Po", "share": 50, "cations": 12}, "added_cations_1e14_per_cm2": {"Mg": 5.44, "Po": 5.44}, "method": "Learned potentials made this structure. NEP89 quenched the two films, and PET-MAD relaxed them, and then, with every mass set to 25 u, melted the middle of the stack at 5000 K, held it at 3200 K for 4.5 ps, cooled it to 1400 K in 9 ps and then to 100 K, and relaxed it. r²SCAN at 500 eV (PAW, Γ point, dipole correction) then relaxed it for up to 12 steps, towards 0.12 eV/Å. Atoms tagged 0 stayed where the potentials put them, and those tagged 2 moved as one body. The undoped stacks' and crystalline oxides' values were calculated beforehand in the DFT code, with the same PAW files. A threshold shift is the vacuum step of a blank, which is the same stack with a layer of HfO₂, less this stack's. The blank's layer has as many cations as this one. What HSE06 adds to the blank is taken from a blank with eight. No cell was tested for whether bonds still join the silica to the hafnia.", "check_against_measurements": "At this dose the method failed its check. With La, Al and Y, mean shifts from the blank were 0.37 V off, where predicting no shift gives 0.29, though the three came out in the measured order. From the stack with no layer, which wasn't the check's zero, they were 0.20 V off. The measured values were interpolated or scaled from other doses, and the other elements and quantities are unchecked at this one. Measured with Mg alone, in other stacks: −0.2 V (Ritzenthaler et al., ICICDT 2015) and −0.5 V (Sato et al., VLSI Symposium 2008), both at unknown doses. No measured shift was compared for Po.", "limits": "There is no silicon channel, gate metal or fixed charge, and the layer was put at the interface by hand. The potentials have no explicit long-range electrostatics. PET-MAD's energies favour large dipoles more than r²SCAN's do, so it probably exaggerates differences between layers. The slab's free faces can set its gap. The melt's height is fixed by an assumed volume for each oxide, which the added thickness mostly repeats.", "note": "This is one small glass. Its step scatters from glass to glass by 0.6 to 1.2 V, depending on the layer, so only the mean of many is a prediction. A state's shares are as the DFT code divides it among the atoms, and another division would give other shares.", "zero_of_the_shifts": "The blank only adds HfO₂ to HfO₂, which should shift nothing, yet its vacuum step lies 0.41 ± 0.05 V from that of the stack with no layer, for an unknown cause. So the zero of these shifts is unsure by about that much, and those from the blank were mostly more negative than the measured ones.", "threshold_shift_of_all_cells_V": {"mean": -0.661, "standard_error": 0.072, "cells": 127, "mean_from_the_stack_with_no_layer": -0.252}, "r2SCAN": {"vacuum_step_hafnia_less_silica_eV": 0.068, "slab_gap_eV": 2.293, "highest_filled_state_shares": {"O": 0.95, "Si": 0.0, "Hf": 0.05, "Po": 0.0, "Mg": 0.0}, "lowest_empty_state_shares": {"O": 0.5, "Si": 0.03, "Hf": 0.0, "Po": 0.47, "Mg": 0.0}, "threshold_shift_V": -0.813, "largest_force_left_eV_per_angstrom": 0.221, "dopants": {"Mg": {"effective_coordination_number": 4.62, "oxygen_bond_angstrom": 2.017, "share_of_its_oxygens_on_Si": 0.3, "share_of_its_oxygens_on_Hf": 0.7}, "Po": {"effective_coordination_number": 3.71, "oxygen_bond_angstrom": 2.091, "share_of_its_oxygens_on_Si": 0.52, "share_of_its_oxygens_on_Hf": 0.38}}, "Si_O_Si_bridges": 38, "oxygens_on_one_Si": 20, "O_O_bonds": 0}, "structure_from_the_learned_potentials": {"cell_angstrom": [10.5, 10.5, 30.0], "elements": "O O O Si O Si O Si O O O Si Si O Si O Si O O Si O O O Si Si O O O Si Si O Si O Si O Si O Si O Si O O Si O Si O O O O Si O O O O O O O O O O Si O Si O Si O O O O O Si O Hf Hf O Hf O O O O O O Hf O Hf Hf O Hf O Hf O O O O O Hf Hf Hf O O Hf O Hf O O O O Hf Hf O O O Hf O O O Hf O O Hf O O O Hf O O O O O O Hf O Hf O O O Hf O O Hf O O Hf O O O O O O Po Mg O O Mg O O O Mg O Po O Mg O Mg Mg Po Po Po O O Po O O O", "tags": "111010011010001111101001000000111001010101100100101101010011110010001110222112122122121111221112111212121121212122121122212221212111212212121221111111111111111111111111111111", "positions_angstrom": [[2.729, 5.867, 10.155], [2.321, 10.225, 10.266], [4.716, 0.252, 10.001], [3.048, 6.274, 8.641], [5.96, 6.072, 10.197], [3.704, 4.766, 6.175], [3.866, 1.414, 7.686], [2.639, 4.618, 11.195], [8.471, 4.715, 17.048], [5.513, 8.206, 5.561], [8.171, 2.772, 12.314], [8.765, 9.824, 6.494], [5.03, 0.634, 8.503], [2.208, 0.648, 5.737], [1.997, 7.749, 15.057], [3.597, 1.529, 11.985], [5.653, 7.314, 9.194], [8.404, 7.034, 10.768], [8.365, 1.57, 10.053], [8.962, 6.721, 6.685], [9.776, 1.327, 13.825], [8.94, 5.704, 7.964], [10.147, 10.12, 5.649], [4.364, 9.193, 13.744], [7.987, 1.631, 8.48], [7.657, 6.452, 5.714], [0.04, 3.918, 9.122], [5.44, 9.821, 7.611], [5.764, 9.775, 6.004], [8.961, 4.293, 8.761], [2.678, 6.289, 14.768], [3.623, 0.141, 11.16], [0.694, 1.436, 9.139], [3.611, 1.467, 6.086], [2.461, 5.691, 5.573], [7.372, 5.745, 10.961], [8.666, 0.412, 7.683], [7.402, 1.719, 11.385], [1.766, 6.825, 7.819], [1.043, 10.375, 9.268], [6.324, 6.992, 7.758], [8.087, 4.526, 10.114], [0.664, 1.661, 13.007], [6.371, 1.542, 8.553], [6.106, 6.777, 6.153], [1.296, 0.148, 12.817], [8.414, 3.063, 7.831], [5.112, 5.533, 5.75], [6.237, 8.622, 9.94], [1.471, 6.856, 6.21], [3.835, 9.4, 12.183], [1.537, 2.58, 14.009], [4.819, 0.511, 5.409], [0.322, 2.334, 11.564], [8.879, 8.308, 7.09], [4.099, 4.166, 11.825], [3.632, 4.993, 7.796], [3.628, 3.132, 5.763], [5.33, 7.888, 13.752], [0.014, 9.456, 10.147], [9.975, 4.659, 16.49], [7.148, 5.482, 12.534], [1.202, 9.896, 6.156], [1.726, 8.403, 5.676], [4.712, 2.712, 12.265], [1.096, 9.805, 7.76], [4.09, 7.516, 8.839], [7.354, 10.024, 5.677], [5.928, 2.341, 11.232], [2.273, 3.338, 10.231], [0.784, 2.78, 10.049], [10.402, 6.494, 5.943], [4.014, 9.217, 24.157], [9.271, 9.212, 24.169], [5.161, 0.464, 24.591], [2.788, 9.112, 20.378], [6.686, 0.275, 20.89], [0.235, 2.212, 22.773], [1.419, 4.063, 20.918], [5.486, 5.716, 22.772], [5.157, 3.967, 24.586], [7.399, 1.24, 14.599], [4.01, 5.714, 24.156], [8.017, 2.212, 22.586], [5.68, 0.423, 19.014], [1.352, 0.464, 23.055], [6.911, 3.984, 21.055], [0.347, 7.345, 18.429], [9.301, 8.967, 12.46], [7.935, 5.505, 20.323], [0.238, 9.214, 22.774], [8.012, 5.716, 22.585], [9.269, 0.582, 20.556], [4.406, 9.256, 19.178], [1.6, 0.396, 20.851], [1.347, 7.463, 23.051], [5.498, 1.533, 15.52], [2.687, 2.384, 20.324], [7.108, 7.458, 20.867], [2.721, 0.469, 24.53], [0.146, 0.246, 19.196], [10.414, 7.458, 24.584], [2.978, 5.684, 20.513], [5.156, 7.464, 24.588], [4.082, 1.141, 19.911], [9.411, 7.548, 16.877], [7.975, 0.464, 24.548], [5.605, 7.558, 19.152], [4.011, 2.214, 24.159], [2.224, 4.012, 16.168], [2.76, 5.711, 22.568], [9.648, 8.878, 19.261], [1.348, 3.962, 23.052], [2.766, 9.225, 22.569], [3.774, 3.992, 19.877], [5.492, 9.217, 22.777], [8.294, 2.633, 17.744], [1.399, 2.059, 18.66], [2.717, 3.965, 24.525], [9.269, 2.21, 24.169], [0.232, 5.711, 22.769], [6.172, 0.354, 17.017], [7.972, 7.465, 24.542], [6.602, 3.965, 23.068], [10.414, 3.961, 24.587], [9.785, 6.181, 19.762], [2.764, 2.212, 22.568], [5.059, 0.003, 14.282], [2.718, 7.466, 24.52], [6.993, 9.155, 18.789], [8.132, 9.343, 20.509], [7.369, 0.15, 11.918], [9.266, 5.71, 24.168], [1.52, 9.21, 18.806], [7.971, 3.963, 24.542], [8.021, 9.222, 22.586], [3.059, 5.857, 16.881], [10.418, 0.461, 24.589], [1.656, 7.504, 20.95], [6.606, 0.465, 23.072], [8.11, 9.163, 15.211], [5.491, 2.214, 22.778], [6.601, 7.465, 23.069], [4.284, 7.194, 20.609], [10.064, 2.995, 16.374], [0.634, 8.088, 14.212], [6.822, 3.028, 16.287], [6.731, 5.853, 18.787], [3.8, 1.759, 16.568], [0.82, 8.797, 12.146], [7.928, 9.81, 17.077], [5.188, 2.839, 13.797], [0.44, 5.266, 17.6], [7.897, 2.233, 20.644], [10.256, 5.244, 15.004], [1.742, 7.556, 16.639], [2.198, 6.207, 18.782], [1.555, 4.642, 14.194], [3.025, 8.916, 14.639], [8.869, 7.299, 14.942], [7.016, 6.206, 15.262], [6.518, 5.114, 16.921], [9.003, 3.522, 19.458], [8.323, 10.325, 13.678], [0.212, 4.432, 19.406], [5.409, 5.809, 14.0], [8.396, 2.929, 14.327], [8.165, 9.07, 10.521], [6.861, 2.062, 18.952], [9.247, 0.767, 17.726], [1.817, 2.076, 16.378], [4.776, 5.085, 15.883], [4.556, 6.886, 17.632], [1.626, 5.02, 12.33]]}, "structure_after_r2SCAN": {"cell_angstrom": [10.5, 10.5, 30.0], "elements": "O O O Si O Si O Si O O O Si Si O Si O Si O O Si O O O Si Si O O O Si Si O Si O Si O Si O Si O Si O O Si O Si O O O O Si O O O O O O O O O O Si O Si O Si O O O O O Si O Hf Hf O Hf O O O O O O Hf O Hf Hf O Hf O Hf O O O O O Hf Hf Hf O O Hf O Hf O O O O Hf Hf O O O Hf O O O Hf O O Hf O O O Hf O O O O O O Hf O Hf O O O Hf O O Hf O O Hf O O O O O O Po Mg O O Mg O O O Mg O Po O Mg O Mg Mg Po Po Po O O Po O O O", "tags": "111010011010001111101001000000111001010101100100101101010011110010001110222112122122121111221112111212121121212122121122212221212111212212121221111111111111111111111111111111", "positions_angstrom": [[2.738, 5.843, 10.149], [2.292, 10.223, 10.246], [4.703, 0.207, 9.982], [3.048, 6.274, 8.641], [5.958, 6.071, 10.191], [3.704, 4.766, 6.175], [3.866, 1.414, 7.686], [2.641, 4.569, 11.162], [8.462, 4.575, 16.903], [5.513, 8.206, 5.561], [8.163, 2.724, 12.303], [8.765, 9.824, 6.494], [5.03, 0.634, 8.503], [2.208, 0.648, 5.737], [1.998, 7.613, 14.961], [3.599, 1.477, 11.966], [5.657, 7.318, 9.196], [8.387, 7.023, 10.796], [8.373, 1.525, 10.042], [8.962, 6.721, 6.685], [9.777, 1.275, 13.779], [8.94, 5.704, 7.964], [10.147, 10.12, 5.649], [4.332, 9.103, 13.684], [7.987, 1.631, 8.48], [7.657, 6.452, 5.714], [0.04, 3.918, 9.122], [5.44, 9.821, 7.611], [5.764, 9.775, 6.004], [8.961, 4.293, 8.761], [2.737, 6.182, 14.665], [3.607, 0.095, 11.139], [0.673, 1.437, 9.086], [3.611, 1.467, 6.086], [2.461, 5.691, 5.573], [7.365, 5.721, 10.965], [8.666, 0.412, 7.683], [7.41, 1.666, 11.38], [1.766, 6.825, 7.819], [1.016, 10.379, 9.255], [6.324, 6.992, 7.758], [8.084, 4.514, 10.104], [0.663, 1.598, 12.969], [6.371, 1.542, 8.553], [6.106, 6.777, 6.153], [1.272, 0.066, 12.775], [8.414, 3.063, 7.831], [5.112, 5.533, 5.75], [6.267, 8.624, 9.911], [1.471, 6.856, 6.21], [3.778, 9.318, 12.123], [1.576, 2.488, 13.936], [4.819, 0.511, 5.409], [0.327, 2.26, 11.515], [8.879, 8.308, 7.09], [4.097, 4.109, 11.793], [3.632, 4.993, 7.796], [3.628, 3.132, 5.763], [5.266, 7.784, 13.693], [-0.016, 9.448, 10.102], [9.983, 4.512, 16.404], [7.121, 5.415, 12.518], [1.202, 9.896, 6.156], [1.726, 8.403, 5.676], [4.72, 2.656, 12.234], [1.096, 9.805, 7.76], [4.09, 7.516, 8.839], [7.354, 10.024, 5.677], [5.929, 2.272, 11.2], [2.28, 3.301, 10.182], [0.781, 2.76, 10.022], [10.402, 6.494, 5.943], [3.971, 9.062, 24.048], [9.228, 9.057, 24.06], [5.117, 0.308, 24.482], [2.759, 8.922, 20.284], [6.655, 0.132, 20.767], [0.191, 2.056, 22.663], [1.397, 3.918, 20.8], [5.443, 5.56, 22.663], [5.114, 3.811, 24.477], [7.396, 1.137, 14.518], [3.967, 5.558, 24.047], [7.973, 2.057, 22.477], [5.66, 0.29, 18.909], [1.308, 0.308, 22.945], [6.888, 3.83, 20.924], [0.334, 7.192, 18.401], [9.343, 8.934, 12.41], [7.866, 5.385, 20.247], [0.194, 9.058, 22.665], [7.969, 5.56, 22.476], [9.237, 0.434, 20.443], [4.378, 9.156, 19.095], [1.589, 0.248, 20.721], [1.303, 7.307, 22.941], [5.496, 1.41, 15.471], [2.682, 2.242, 20.241], [7.044, 7.317, 20.761], [2.677, 0.313, 24.42], [0.14, 0.079, 19.12], [10.37, 7.303, 24.475], [2.936, 5.53, 20.42], [5.113, 7.309, 24.478], [4.114, 1.079, 19.813], [9.363, 7.438, 16.835], [7.932, 0.309, 24.438], [5.57, 7.449, 19.052], [3.968, 2.058, 24.05], [2.227, 3.888, 16.138], [2.716, 5.555, 22.458], [9.638, 8.728, 19.196], [1.305, 3.806, 22.943], [2.722, 9.069, 22.46], [3.739, 3.867, 19.743], [5.448, 9.061, 22.668], [8.308, 2.463, 17.659], [1.408, 1.898, 18.528], [2.674, 3.81, 24.416], [9.225, 2.054, 24.06], [0.188, 5.556, 22.66], [6.201, 0.203, 16.892], [7.928, 7.309, 24.433], [6.559, 3.809, 22.959], [10.37, 3.805, 24.477], [9.728, 6.023, 19.687], [2.721, 2.056, 22.459], [5.022, -0.066, 14.17], [2.674, 7.31, 24.41], [6.975, 9.01, 18.688], [8.101, 9.203, 20.422], [7.393, 0.084, 11.878], [9.223, 5.555, 24.059], [1.511, 9.05, 18.692], [7.927, 3.808, 24.433], [7.977, 9.066, 22.477], [3.07, 5.75, 16.812], [10.375, 0.306, 24.48], [1.574, 7.338, 20.808], [6.563, 0.31, 22.962], [8.145, 9.03, 15.118], [5.448, 2.059, 22.669], [6.558, 7.31, 22.96], [4.211, 7.078, 20.48], [10.056, 2.848, 16.245], [0.652, 7.919, 14.07], [6.831, 2.907, 16.18], [6.677, 5.73, 18.687], [3.809, 1.625, 16.535], [0.83, 8.747, 12.106], [7.946, 9.639, 17.0], [5.219, 2.798, 13.752], [0.404, 5.115, 17.547], [7.86, 2.08, 20.543], [10.28, 5.112, 14.928], [1.684, 7.392, 16.519], [2.201, 6.091, 18.671], [1.575, 4.513, 14.15], [2.986, 8.829, 14.574], [8.859, 7.156, 14.93], [6.982, 6.135, 15.219], [6.513, 4.969, 16.855], [9.0, 3.335, 19.33], [8.377, 10.246, 13.644], [0.159, 4.289, 19.345], [5.383, 5.711, 13.983], [8.363, 2.837, 14.322], [8.197, 9.043, 10.497], [6.856, 1.915, 18.824], [9.27, 0.615, 17.611], [1.842, 1.954, 16.357], [4.774, 4.932, 15.822], [4.535, 6.848, 17.486], [1.607, 4.948, 12.284]]}, "run_times": ["melt and quench of 2 cells with the learned potential PET-MAD, 64 runs (174 atoms): 2,159 to 5,844 s each on 4 vCPUs (AMD EPYC, Intel Xeon).", "r²SCAN relaxation, 128 runs (174 atoms): 508 to 2,954 s each on 16 vCPUs (AMD EPYC, Intel Xeon).", "HSE06 single point, 4 runs (174 atoms): 959 to 1,443 s each on 16 vCPUs (AMD EPYC)."]}